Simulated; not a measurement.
{"series": "The ions of ReMeₙ, in the gas", "what_changes": "the number of Me ligands, n", "about": "These values are gathered from the members' own records, and the series may have further members that aren't given here. A pair of members is compared in the methods that have both. The methods disagree on it if two put it in opposite orders, each by more than any stated margin, and it's otherwise too close to tell if one is within that margin. Signs are counted likewise. A percentage is null where the mean size is within the margin. Agreement between methods doesn't show that they're right.", "quantities": [{"quantity": "the vertical ionisation energy, in eV", "methods_and_checks": ["Single points in PySCF, in a triple-zeta basis with diffuse functions (quadruple zeta for CCSD(T)), on ωB97X-D3(BJ) structures, with a shared spin–orbit shift and, unless the value is vertical, zero-point energy. A member may never have been made. The check that follows covers only the members that are marked as within it. On 24 measured vertical ionisation energies of transition metals' compounds (d⁰ and d¹⁰ halides and oxides, metallocenes and two carbonyls), ωB97M-V is off by a mean of 0.22 eV (2.3%), which passes the limit of 5% that was set beforehand, as do its trends."], "members": [{"member": "ReMe", "note": "It's within the check.", "ωB97M-V": 7.29, "PBE0-D3(BJ)": 6.91, "r²SCAN-D4": 6.82, "B2GP-PLYP-D3(BJ)": 7.15, "CCSD(T)": 7.09}, {"member": "ReMe3", "note": "It's within the check.", "ωB97M-V": 6.59, "PBE0-D3(BJ)": 6.39, "r²SCAN-D4": 6.4, "B2GP-PLYP-D3(BJ)": 6.56, "CCSD(T)": 6.58}, {"member": "ReMe4", "note": "It's within the check.", "ωB97M-V": 6.33, "PBE0-D3(BJ)": 6.16, "r²SCAN-D4": 5.98, "B2GP-PLYP-D3(BJ)": 6.24, "CCSD(T)": 6.31}], "agreement": {"margin": 0.05, "all methods": {"on_each_member's_sign": {"agree": 3, "disagree": 0}, "on_each_pair's_order": {"agree": 3, "disagree": 0}}, "PBE0-D3(BJ) against ωB97M-V": {"on_each_member's_sign": {"agree": 3, "disagree": 0}, "on_each_pair's_order": {"agree": 3, "disagree": 0}, "mean_difference": -0.25, "mean_absolute_difference_as_percent_of_the_mean_size": 3.7, "mean_absolute_difference_in_changes_between_members_as_percent_of_their_mean_size": 21.9}, "r²SCAN-D4 against ωB97M-V": {"on_each_member's_sign": {"agree": 3, "disagree": 0}, "on_each_pair's_order": {"agree": 3, "disagree": 0}, "mean_difference": -0.337, "mean_absolute_difference_as_percent_of_the_mean_size": 5.0, "mean_absolute_difference_in_changes_between_members_as_percent_of_their_mean_size": 29.2}, "B2GP-PLYP-D3(BJ) against ωB97M-V": {"on_each_member's_sign": {"agree": 3, "disagree": 0}, "on_each_pair's_order": {"agree": 3, "disagree": 0}, "mean_difference": -0.0867, "mean_absolute_difference_as_percent_of_the_mean_size": 1.3, "mean_absolute_difference_in_changes_between_members_as_percent_of_their_mean_size": 11.5}, "CCSD(T) against ωB97M-V": {"on_each_member's_sign": {"agree": 3, "disagree": 0}, "on_each_pair's_order": {"agree": 3, "disagree": 0}, "mean_difference": -0.0767, "mean_absolute_difference_as_percent_of_the_mean_size": 1.1, "mean_absolute_difference_in_changes_between_members_as_percent_of_their_mean_size": 19.8}}}, {"quantity": "the adiabatic ionisation energy, in eV", "methods_and_checks": ["Single points in PySCF, in a triple-zeta basis with diffuse functions (quadruple zeta for CCSD(T)), on ωB97X-D3(BJ) structures, with a shared spin–orbit shift and, unless the value is vertical, zero-point energy. A member may never have been made. Each ion has the lowest form that any start reached. Other isomers weren't searched for, and may lie lower. The check that follows covers only the members that are marked as within it. On 23 measured adiabatic ionisation energies of transition metals' compounds (small oxides, carbonyls, Cp compounds and three monofluorides), ωB97M-V is off by a mean of 0.22 eV (2.9%), which passes the limit of 5% that was set beforehand, as do its trends."], "members": [{"member": "ReMe", "ωB97M-V": 7.29, "PBE0-D3(BJ)": 6.91, "r²SCAN-D4": 6.82, "B2GP-PLYP-D3(BJ)": 7.15, "CCSD(T)": 7.1}, {"member": "ReMe3", "ωB97M-V": 6.54, "PBE0-D3(BJ)": 6.34, "r²SCAN-D4": 6.34, "B2GP-PLYP-D3(BJ)": 6.5, "CCSD(T)": 6.55}, {"member": "ReMe4", "ωB97M-V": 6.22, "PBE0-D3(BJ)": 6.03, "r²SCAN-D4": 5.87, "B2GP-PLYP-D3(BJ)": 6.12, "CCSD(T)": 6.22}], "agreement": {"margin": 0.05, "all methods": {"on_each_member's_sign": {"agree": 3, "disagree": 0}, "on_each_pair's_order": {"agree": 3, "disagree": 0}}, "PBE0-D3(BJ) against ωB97M-V": {"on_each_member's_sign": {"agree": 3, "disagree": 0}, "on_each_pair's_order": {"agree": 3, "disagree": 0}, "mean_difference": -0.257, "mean_absolute_difference_as_percent_of_the_mean_size": 3.8, "mean_absolute_difference_in_changes_between_members_as_percent_of_their_mean_size": 17.8}, "r²SCAN-D4 against ωB97M-V": {"on_each_member's_sign": {"agree": 3, "disagree": 0}, "on_each_pair's_order": {"agree": 3, "disagree": 0}, "mean_difference": -0.34, "mean_absolute_difference_as_percent_of_the_mean_size": 5.1, "mean_absolute_difference_in_changes_between_members_as_percent_of_their_mean_size": 25.2}, "B2GP-PLYP-D3(BJ) against ωB97M-V": {"on_each_member's_sign": {"agree": 3, "disagree": 0}, "on_each_pair's_order": {"agree": 3, "disagree": 0}, "mean_difference": -0.0933, "mean_absolute_difference_as_percent_of_the_mean_size": 1.4, "mean_absolute_difference_in_changes_between_members_as_percent_of_their_mean_size": 9.3}, "CCSD(T) against ωB97M-V": {"on_each_member's_sign": {"agree": 3, "disagree": 0}, "on_each_pair's_order": {"agree": 3, "disagree": 0}, "mean_difference": -0.06, "mean_absolute_difference_as_percent_of_the_mean_size": 1.0, "mean_absolute_difference_in_changes_between_members_as_percent_of_their_mean_size": 18.7}}}, {"quantity": "the adiabatic electron affinity, in eV", "methods_and_checks": ["Single points in PySCF, in a triple-zeta basis with diffuse functions (quadruple zeta for CCSD(T)), on ωB97X-D3(BJ) structures, with a shared spin–orbit shift and, unless the value is vertical, zero-point energy. A member may never have been made. Each ion has the lowest form that any start reached. Other isomers weren't searched for, and may lie lower. The check that follows covers only the members that are marked as within it. On 36 measured adiabatic electron affinities of transition metals' compounds (mostly oxides and carbonyls, with only two halides), ωB97M-V is off by a mean of 0.20 eV (9.8%), which passes the limit of 12% that was set beforehand, as do its trends."], "members": [{"member": "ReMe", "ωB97M-V": 0.52, "PBE0-D3(BJ)": 0.54, "r²SCAN-D4": 0.55, "B2GP-PLYP-D3(BJ)": 0.46, "CCSD(T)": 0.64}, {"member": "ReMe3", "ωB97M-V": 0.6, "PBE0-D3(BJ)": 0.44, "r²SCAN-D4": 0.31, "B2GP-PLYP-D3(BJ)": 0.51, "CCSD(T)": 0.72}, {"member": "ReMe4", "ωB97M-V": 0.72, "PBE0-D3(BJ)": 0.58, "r²SCAN-D4": 0.58, "B2GP-PLYP-D3(BJ)": 0.71, "CCSD(T)": 0.88}], "agreement": {"margin": 0.05, "all methods": {"on_each_member's_sign": {"agree": 3, "disagree": 0}, "on_each_pair's_order": {"agree": 1, "disagree": 1, "too_close_to_tell": 1}}, "PBE0-D3(BJ) against ωB97M-V": {"on_each_member's_sign": {"agree": 3, "disagree": 0}, "on_each_pair's_order": {"agree": 1, "disagree": 1, "too_close_to_tell": 1}, "mean_difference": -0.0933, "mean_absolute_difference_as_percent_of_the_mean_size": 17.4, "mean_absolute_difference_in_changes_between_members_as_percent_of_their_mean_size": 90.0}, "r²SCAN-D4 against ωB97M-V": {"on_each_member's_sign": {"agree": 3, "disagree": 0}, "on_each_pair's_order": {"agree": 1, "disagree": 1, "too_close_to_tell": 1}, "mean_difference": -0.133, "mean_absolute_difference_as_percent_of_the_mean_size": 25.0, "mean_absolute_difference_in_changes_between_members_as_percent_of_their_mean_size": 160.0}, "B2GP-PLYP-D3(BJ) against ωB97M-V": {"on_each_member's_sign": {"agree": 3, "disagree": 0}, "on_each_pair's_order": {"agree": 2, "disagree": 0, "too_close_to_tell": 1}, "mean_difference": -0.0533, "mean_absolute_difference_as_percent_of_the_mean_size": 8.7, "mean_absolute_difference_in_changes_between_members_as_percent_of_their_mean_size": 40.0}, "CCSD(T) against ωB97M-V": {"on_each_member's_sign": {"agree": 3, "disagree": 0}, "on_each_pair's_order": {"agree": 3, "disagree": 0}, "mean_difference": 0.133, "mean_absolute_difference_as_percent_of_the_mean_size": 21.7, "mean_absolute_difference_in_changes_between_members_as_percent_of_their_mean_size": 20.0}}}, {"quantity": "the peak of the total cross section for ionisation by electrons, in Å²", "methods_and_checks": ["The binary-encounter-Bethe (BEB) model, on PySCF's Hartree–Fock orbitals with its threshold moved to DFT's ionisation energy, or on G₀W₀'s levels from ωB97X-D3(BJ). Both have core potentials beyond Ne. On 1 measured peak cross section of a transition metal's compound, BEB on Hartree–Fock's levels is off by 0.30 Å² (2.0%), but that is too few to judge."], "members": [{"member": "ReMe", "BEB on Hartree–Fock's levels": 8.91, "BEB on G₀W₀'s levels": 10.9}, {"member": "ReMe3", "BEB on Hartree–Fock's levels": 15.3, "BEB on G₀W₀'s levels": 18.2}, {"member": "ReMe4", "BEB on Hartree–Fock's levels": 18.2, "BEB on G₀W₀'s levels": 21.7}], "agreement": {"BEB on G₀W₀'s levels against BEB on Hartree–Fock's levels": {"on_each_member's_sign": {"agree": 3, "disagree": 0}, "on_each_pair's_order": {"agree": 3, "disagree": 0}, "mean_difference": 2.8, "mean_absolute_difference_as_percent_of_the_mean_size": 19.8, "mean_absolute_difference_in_changes_between_members_as_percent_of_their_mean_size": 16.3}}}, {"quantity": "the mean static electronic polarisability, in Å³", "methods_and_checks": ["ωB97M-V without its VV10 term, in PySCF, with all electrons in x2c-TZVPPall and diffuse functions. The polarisability is the electronic part alone, from the dipole in small static fields. The check that follows covers only the members that are marked as within it. On 16 measured polarisabilities (of hydrides, halides, three metallocenes and OsO4), ωB97M-V is off by a mean of 0.31 Å³ (3.6%), which passes the limit of 6% that was set beforehand, as do its trends."], "members": [{"member": "ReMe", "ωB97M-V": 11.2}, {"member": "ReMe3", "ωB97M-V": 13.7}, {"member": "ReMe4", "ωB97M-V": 15.1}]}]}